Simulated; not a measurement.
{"formula": "BiMnSe2Br", "space_group": "C2/m", "property": "magnetic ground state among collinear orders", "method": {"name": "r²SCAN+rVV10", "program": "dft", "known_error": "On insulators without a U in our tests, it told rightly whether a magnet has a net moment or is an antiferromagnet in 124 of 135, missed measured ordered moments by 0.4 μB on average, and gave an order to 9 of 22 that really have none. Its competing phases and elements may have used any of our builds. Put on one zero, their energies agreed within 0.13 meV per atom in nine of ten, but about one magnetic run in fifty ended in another state."}, "notes": ["The moments are spins alone, and a site's is that within a sphere whose radius is about 0.4 of its atom's shortest bond.", "A label such as Mn1 counts that element's sites, in the structure's order.", "The values with spin–orbit coupling rest on a further run, with no atom moved and the spins started along c. All the others leave it out.", "Without spin–orbit coupling, the gap in r²SCAN+rVV10 of a compound of Pb, Bi or Po can be far wider than the real one, as it is in PbTe and Bi₂Te₃.", "With spin–orbit coupling a gap in r²SCAN+rVV10 is usually too narrow, so it needn't be nearer the real one than the gap without."], "caution": "Some of these results are doubtful; see the notes after them.", "structure": {"cell": {"a": 12.978, "b": 4.021, "c": 9.817, "beta": 89.69}, "sites": [["Bi", "4i", 0.2816, 0, 0.2007], ["Mn", "2a", 0, 0, 0], ["Mn", "2c", 0, 0, 0.5], ["Se", "4i", 0.0715, 0, 0.7511], ["Se", "4i", 0.3641, 0, 0.944], ["Br", "4i", 0.3674, 0, 0.5654]], "relaxed_in": "r²SCAN+rVV10", "starting_structure": "a calculated one, made by putting other elements into a structure from the Materials Project or the Crystallography Open Database and relaxing it with the learned potential PET-OMat"}, "values": {"magnetic_order": "antiferromagnetic", "kind_of_order_is_decided_in_this_method": true, "net_moment_μB_per_formula_unit": 0.0, "site_moments_μB": {"Mn1": [4.32, -4.32], "Mn2": [4.42, -4.42]}, "with_spin_orbit": {"sizes_of_spin_moments_μB": {"Mn": {"from": 4.31, "to": 4.42}}}, "without_it_on_the_same_k_points": {"sizes_of_spin_moments_μB": {"Mn": 4.37}}, "list_of_orders": [{"order": "the ground state's order (spins opposed in all of the Mn1–Mn1 pairs at 4.02 Å, all of the Mn2–Mn2 pairs at 4.02 Å, all of the Mn1–Mn2 pairs at 4.93 Å and half of the Mn1–Mn1 pairs at 6.80 Å)", "energy_meV_per_magnetic_atom": -26}, {"order": "spins opposed in none of the Mn1–Mn1 pairs at 4.02 Å, none of the Mn2–Mn2 pairs at 4.02 Å, all of the Mn1–Mn2 pairs at 4.93 Å and all of the Mn1–Mn1 pairs at 6.80 Å", "energy_meV_per_magnetic_atom": -23}, {"order": "spins opposed in none of the Mn1–Mn1 pairs at 4.02 Å, none of the Mn2–Mn2 pairs at 4.02 Å, all of the Mn1–Mn2 pairs at 4.93 Å and none of the Mn1–Mn1 pairs at 6.80 Å", "energy_meV_per_magnetic_atom": -22}, {"order": "parallel spins", "energy_meV_per_magnetic_atom": 0}]}, "ground_state": {"method": "r²SCAN+rVV10", "program": "dft", "energy_above_hull_meV_per_atom": 0}, "notes_on_the_results": {"notes": ["By their coarse meshes of k-points, the list's energies can be several meV off.", "Spins are opposed in all of the Mn1–Mn1 pairs at 4.02 Å and in all of the Mn2–Mn2 pairs at 4.02 Å.", "This is the lowest state found from 12 collinear starts. The list's distances and energies, per Mn, are from rougher runs with fewer k-points, on the structure relaxed from parallel spins. With the two compared states relaxed and with the full k-points, this state lies 26 meV per Mn below parallel spins. The list leaves out further states, from −19.1 up.", "The ground state's band edges weren't searched for again with spin–orbit coupling, so its gap with that may be too wide."]}}